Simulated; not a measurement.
{"formula": "CuHfF6", "space_group": "Fm-3m", "property": "relaxed structure and formation energy", "method": {"name": "r²SCAN", "program": "dft", "known_error": "On oxides and halides in our tests, it missed measured formation enthalpies by 0.07 eV per atom and volumes by 1% on average. Its competing phases and elements may have used any of our builds. Put on one zero, their energies agreed within 0.13 meV per atom in nine of ten, but about one magnetic run in fifty ended in another state."}, "notes": ["A learned potential took the relaxation's first steps, and DFT finished it. No distortion of lower symmetry was looked for, except any that an order of spins or orbitals brings, so the crystal may be unstable against one.", "The values with spin–orbit coupling rest on a further run, with no atom moved and the spins started along c. All the others leave it out.", "The hull is built from a list of measured and predicted phases of these elements, in the same method. Most of those were relaxed by a learned potential and then loosely by DFT, which in a few left the potential's cell as it was.", "In our tests the cohesive energies of 22 transition metals missed by 0.4 eV per atom on average, and a compound carries its elements' errors in proportion.", "The formation energy is relative to fcc Cu, hcp Hf and F₂ molecules.", "r²SCAN can choose the wrong magnetic order, or give one to a crystal that really has none."], "caution": "Some of these results are doubtful; see the notes after them.", "values": {"formation_energy_eV_per_atom": -3.186, "energy_above_hull_meV_per_atom": 49, "cohesive_energy_eV_per_atom": 5.13, "band_gap_eV": 0.85, "gap_is_direct": false, "least_direct_gap_eV": 1.01, "density_g_per_cm3": 4.6, "volume_Å3_per_atom": 16.08, "magnetic_order": "ferromagnetic", "kind_of_order_is_decided_in_this_method": false, "net_moment_μB_per_formula_unit": 1.0, "formation_energy_with_spin_orbit_eV_per_atom": -3.184, "band_gap_with_spin_orbit_eV": 0.84, "dimensions_of_bonding": 3, "is_polar": false, "nearest_neighbours_Å": {"Hf–F": 2.0, "Cu–F": 2.01}, "neighbours": {"Cu": "6 F at 2.01 Å [CuF₆ octahedron]", "Hf": "6 F at 2.00 Å [HfF₆ octahedron]", "F": "1 Hf at 2.00 Å and 1 Cu at 2.01 Å (Hf–F–Cu 180°)"}, "lowest_mixture_of_other_formulas": [{"formula": "HfF4", "space_group": "P4_2/m", "share_of_atoms": 0.625, "formation_energy_eV_per_atom": -4.076, "structure_is_by_analogy": true}, {"formula": "CuF2", "space_group": "P2_1/c", "share_of_atoms": 0.375, "formation_energy_eV_per_atom": -1.833, "structure_is_from": "the Materials Project"}], "energy_above_that_mixture_meV_per_atom": 49}, "structure": {"cell": {"a": 8.013}, "sites": [["Cu", "4a", 0, 0, 0], ["Hf", "4b", 0.5, 0.5, 0.5], ["F", "24e", 0.2504, 0, 0]], "relaxed_in": "r²SCAN", "before_relaxation": {"source": "a calculated one from the Open Quantum Materials Database", "space_group": "Fm-3m", "cell": {"a": 7.87}, "sites": [["Cu", "4a", 0, 0, 0], ["Hf", "4b", 0.5, 0.5, 0.5], ["F", "24e", 0.2493, 0, 0]]}}, "notes_on_the_results": {"notes": ["The lowest orders that were compared lie within 1 meV per magnetic atom of each other, so in this method the crystal would order only below about 10 K, if at all, unless other pairs of spins couple more strongly.", "Through its 6 F, Cu shares corners with 6 Hf. Through its 6 F, Hf shares corners with 6 Cu.", "Another structure of this formula, one built by analogy in space group R-3, lies 7 meV per atom below the crystal. That structure has a formation energy of −3.193 eV per atom and 14.3 Å³ per atom, and is listed with 8 atoms in its primitive cell. On its own mesh of k-points, that structure's gap is 1.2 eV in r²SCAN (a full calculation may find another magnetic order, and a gap that differs by about 1 eV).", "The HfF₄ in the mixture lies 6 meV per atom below a measured form, which is in space group C2/c (COD 1539700).", "The magnetic order is undecided, since the lowest states are too close to rank with confidence.", "A distortion to a lower symmetry strains the crystal by up to 2.5% and shifts atoms by up to 0.07 Å, which is averaged out in the structure that is given. Before that averaging, Cu has 6 F (2 at 1.89 and 4 at 2.07 Å).", "The band gap is indirect, from L to Γ. Both edges of the gap belong to the minority spin. The least direct gap within one spin lies at a point near k = (0.48, 0.48, 0). Here k is in the reciprocal axes of the conventional cell.", "Without a U, the gap in r²SCAN of a compound with moments on an open d shell can be several times too narrow."]}, "run_times": {"relaxation_and_ground_state": ["The learned potential PET-MAD, first guess at the structure, which DFT may not use (8 atoms): 10 s on 4 vCPUs (AMD EPYC).", "r²SCAN single point (8 atoms, 4×4×4 k-mesh, spin-polarised): 7 s on 4 vCPUs (AMD EPYC).", "r²SCAN relaxation, 2 runs (spin-polarised): 7 s (8 atoms, 7×7×7 k-mesh, 4 steps) and 12 s (16 atoms, 72 k-points, 7 steps) on 16 vCPUs (AMD EPYC).", "r²SCAN relaxation (8 atoms, 5×5×5 k-mesh, spin-polarised, 8 steps): 22 s on 4 vCPUs (AMD EPYC).", "r²SCAN single point, 24 runs: from 5 s (8 atoms, 5×5×5 k-mesh, spin-polarised, light settings) to 22 s (16 atoms, 150 k-points, spin-polarised) on 4 vCPUs (AMD EPYC), summing to 4.1 min.", "r²SCAN single point, 2 runs (spin-polarised): 12 s (16 atoms, 150 k-points) and 14 s (32 atoms, 54 k-points, light settings) on 16 vCPUs (AMD EPYC).", "r²SCAN single point with band energies (8 atoms, 7×7×7 k-mesh, bands at 107 k-points, spin-polarised): 13 s on 16 vCPUs (AMD EPYC).", "r²SCAN single point with band energies, 3 runs (8 atoms, spin-polarised): from 8 s to 15 s (both of those: 7×7×7 k-mesh, bands at 15 k-points) on 4 vCPUs (AMD EPYC), summing to 33 s.", "r²SCAN+SOC single point with band energies (8 atoms, 5×5×5 k-mesh, bands at 11 k-points): 93 s on 4 vCPUs (AMD EPYC).", "Together these used 43 vCPU-minutes."]}}